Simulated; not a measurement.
{"title": "PH₂* + H* → PH* + H₂(g), at two bonded surface atoms (In–PH₂ and As–H) on InAs(110)", "sort": "elimination from an adsorbed fragment", "process": "epitaxy on InAs from the vapour, or its doping, pretreatment or contamination", "equation": "PH₂* + H* → PH* + H₂(g)", "surface": "InAs(110): unreconstructed, and the face of cleavage rather than the usual one of growth. It is clean but for the reacting site. The site is two bonded surface atoms (In and As), of which the first bears PH₂ and the second H. In the equation, * marks a group on the surface.", "series": [{"series": "elimination from an adsorbed fragment, as the reaction changes (crystal: InAs; face: (110); cover of the other sites: none; site: two bonded surface atoms)", "what_changes": "the reaction", "here": "PH₂* + H* → PH* + H₂(g), at two bonded surface atoms (In–PH₂ and As–H)"}, {"series": "elimination from an adsorbed fragment, as the crystal changes (reaction: PH₂* + H* → PH* + H₂(g); face: (110); cover of the other sites: none; site: two bonded surface atoms)", "what_changes": "the crystal", "here": "InAs, at two bonded surface atoms (In–PH₂ and As–H)"}], "method": {"slab": "The slab has 5 atomic layers, and was built at the bulk's r²SCAN+rVV10 lattice constants. Its lowest layer is held, as is the underside's ending of H. The top's reconstruction and cover were chosen, and weren't tested against others. For this record DFT relaxed all but the 24 held atoms of the slab's 76 (In₃₀As₃₀PH₁₅), in a periodic cell of 12.90 by 12.17 Å at 90° (1.57 nm²) that is 25 Å high.", "dft": "Plane-wave PAW DFT in our DFT code, with a cutoff of 510 eV (around which the plane waves fade out), a 2×2 mesh of k-points shifted from Γ by 0.5 and 0.5 of a step, Gaussian smearing of 0.02 eV and a dipole correction. Each gas is one molecule in a box, at the same cutoff. Structures were converged on r²SCAN+rVV10's own forces, to 0.03 eV/Å unless a doubt says otherwise, by our optimiser, in which a learned potential only chooses the next point. Each energy is then a single point with a search for lower electronic states, magnetic ones included. The values in HSE06-D3(BJ), rev-vdW-DF2, RPBE and ωB97M-V are such single points on r²SCAN+rVV10's structures, and not those methods' own minima or saddles. RPBE has no dispersion term, so can put a state that dispersion binds, as it does a large adsorbed molecule, far too high.", "search": "Paths were searched with the potential PET-MAD (PET-MAD-S 1.6, learned from r²SCAN without spin), with D3(BJ) added. From 4 choices of reacting atoms it relaxed 284 poses with the bonds half made, tried to climb from 7 of them to saddles, and drove the bonds from 30 other starts, and found 15 paths, repeats included. The choices were of these sorts: the group's H leaves with the other site's H; the group's H leaves with the other site's H, and its P atom bonds to that site. 3 of the lowest paths were then tried in DFT. The record gives one that runs downhill from the gas if there is one, and otherwise the lowest, preferring those without side reactions. Each saddle has a negative curvature in DFT, and was followed down on both sides. A lower path, or another reaction altogether, may exist.", "zero_point_terms": "They are harmonic, from the vibrations of 8 atoms at and around the reacting bonds, with all the others held. Each is for r²SCAN+rVV10's own states, and needn't suit a method whose value is between others. ", "warnings": "The optimiser's points go through the program's interface for dynamics, which can warn of a trajectory's energy whenever the search jumps to an unrelated structure. A real change of electronic state at a given structure shows against its single point, and is then listed as a doubt."}, "known_errors": ["This sort of step hasn't been checked against measurements. Where 17 of our saddles' energies from the gas were set against experiments, mostly for small molecules on silicon and metals, r²SCAN+rVV10 was off by 0.38 eV on average (70% of their mean size), and too low in 16. On the same structures the error was 0.30 eV (55%) in rev-vdW-DF2, 0.28 eV (51%) in RPBE.", "In 94 random steps of this kind, a second search with two to four times the tries found a path more than 0.1 eV lower, or one with no barrier, in 6, where barriers averaged 1.0 eV. Six slower ones hadn't ended, and neither search can find a mechanism that wasn't among its routes.", "On our structures, mostly of non-metals, VASP's single points repeated 133 of r²SCAN+rVV10's barriers to 0.008 eV on average (1% of their mean size), and 159 reaction energies to 0.012 eV (1%). A finer k-mesh moved such values by under 0.01 eV on average (under 1%), and by 0.17 eV at most.", "Energies are electronic ones, extrapolated to no smearing, with no zero-point, thermal or entropy terms and no spin–orbit coupling. They hold for this slab and coverage, and the slab's size wasn't varied for this case."], "reacting_bonds": {"site_and_mechanism": "the group's H leaves with the other site's H", "bonds_to_form": ["H76–H73"], "bonds_to_break": ["P74–H76", "As4–H73"]}, "outcome": "One saddle was found on the path.", "values": [{"quantity": "barrier", "definition": "The energy of the saddle less that of the surface before the step.", "eV": {"r²SCAN+rVV10": 1.95, "HSE06-D3(BJ)": 2.09, "rev-vdW-DF2": 1.77, "RPBE": 1.94, "ωB97M-V": 2.57}, "agreement": "The slab's 4 methods with dispersion span 0.80 eV, or 41% of r²SCAN+rVV10's value.", "zero_point_term_to_add_eV": {"r²SCAN+rVV10": -0.09}}, {"quantity": "reverse barrier", "definition": "The energy of the saddle less that of the path's end.", "eV": {"r²SCAN+rVV10": 1.0, "HSE06-D3(BJ)": 1.06, "rev-vdW-DF2": 1.06, "RPBE": 1.21, "ωB97M-V": 1.33}, "agreement": "The slab's 4 methods with dispersion span 0.33 eV, or 33% of r²SCAN+rVV10's value.", "zero_point_term_to_add_eV": {"r²SCAN+rVV10": -0.01}}, {"quantity": "reaction energy", "definition": "The energy of the products apart less that of the surface before the step. It's negative where the step releases energy. The surface after was relaxed from this path's end, and may not be in its lowest form.", "eV": {"r²SCAN+rVV10": 1.0, "HSE06-D3(BJ)": 1.1, "rev-vdW-DF2": 0.76, "RPBE": 0.71, "ωB97M-V": 1.3}, "agreement": "The slab's 4 methods with dispersion agree on the sign, and span 0.54 eV, or 54% of r²SCAN+rVV10's value. RPBE, without dispersion, has the same sign as r²SCAN+rVV10.", "zero_point_term_to_add_eV": {"r²SCAN+rVV10": -0.14}}, {"quantity": "reaction energy to the lowest product found", "definition": "The same equation's energy, to the lowest product of a separate search over sites and conformers, which a learned potential proposed and DFT relaxed. No path to that product was calculated. This case's series take this value. Its route or site, before it relaxed: the group's H leaves with the other site's H, and its P atom bonds to that site. In it As4 is bonded to P74, In7 and In16; P74 is bonded to H75, As4 and In8.", "eV": {"r²SCAN+rVV10": 0.8, "HSE06-D3(BJ)": 0.89, "rev-vdW-DF2": 0.64, "RPBE": 0.57, "ωB97M-V": 0.94}, "agreement": "The slab's 4 methods with dispersion agree on the sign, and span 0.30 eV, or 37% of r²SCAN+rVV10's value. RPBE, without dispersion, has the same sign as r²SCAN+rVV10."}, {"quantity": "reaction energy before anything leaves", "definition": "The energy of the path's end less that of the surface before the step.", "eV": {"r²SCAN+rVV10": 0.95, "HSE06-D3(BJ)": 1.03, "rev-vdW-DF2": 0.71, "RPBE": 0.73, "ωB97M-V": 1.24}, "agreement": "The slab's 4 methods with dispersion agree on the sign, and span 0.53 eV, or 56% of r²SCAN+rVV10's value. RPBE, without dispersion, has the same sign as r²SCAN+rVV10.", "zero_point_term_to_add_eV": {"r²SCAN+rVV10": -0.08}}, {"quantity": "desorption energy of what leaves", "definition": "The energy of the products apart less that of the path's end. It includes the surface's relaxation afterwards, and no barrier to it was searched for.", "eV": {"r²SCAN+rVV10": 0.05, "HSE06-D3(BJ)": 0.07, "rev-vdW-DF2": 0.05, "RPBE": -0.02, "ωB97M-V": 0.06}, "agreement": "The slab's 4 methods with dispersion agree on the sign, and span 0.02 eV.", "zero_point_term_to_add_eV": {"r²SCAN+rVV10": -0.06}}], "rate_constants": {"about": "log₁₀ of rates in s⁻¹ over one saddle at one site, by harmonic transition-state theory. Each takes its method's energies, and r²SCAN+rVV10's quantum vibrations of the atoms that the zero-point terms cover, with those under 50 cm⁻¹ raised to that. The spread is that of the methods with dispersion. It isn't the whole error, since tunnelling, other paths, anharmonic motion and the other atoms' entropy are left out. None is given where a barrier is too low for the theory, or from a molecule that the method binds by under 3kT. They haven't been checked against measurements, and aren't rates of growth or etching.", "tables": [{"of": "From the surface before the step over the saddle.", "rates": [{"celsius": 400, "log10_per_second": {"r²SCAN+rVV10": -2.4, "HSE06-D3(BJ)": -3.4, "rev-vdW-DF2": -1.1, "RPBE": -2.3, "ωB97M-V": -7.0}, "spread_in_decades": 5.9}, {"celsius": 550, "log10_per_second": {"r²SCAN+rVV10": 0.2, "HSE06-D3(BJ)": -0.7, "rev-vdW-DF2": 1.2, "RPBE": 0.2, "ωB97M-V": -3.6}, "spread_in_decades": 4.8}, {"celsius": 700, "log10_per_second": {"r²SCAN+rVV10": 1.9, "HSE06-D3(BJ)": 1.2, "rev-vdW-DF2": 2.8, "RPBE": 2.0, "ωB97M-V": -1.3}, "spread_in_decades": 4.1}]}]}, "states": {"about": "All of these are r²SCAN+rVV10's, unless a key names another method. An atom's number is its place in the cell, and a bonded neighbour is any atom within about 1.3 times the sum of the covalent radii, which at a saddle can be a mere contact. Energies count from the surface before the step, with any arriving gas far away. An imaginary wavenumber is from DFT's curvature along a direction that the optimiser's model gave, so its size is a lower limit. Stiff vibrations are the harmonic ones above 1300 cm⁻¹, of the atoms around the reacting bonds alone. A slab's gap and edges are those of the whole thin slab at its k-points, surface states and underside included, so they aren't the material's own. Those points omit Γ, so they can overstate even the slab's gap, and serve only to compare states. Where a molecule has no bound empty level, its LUMO is a state of its box. The dipole is the whole cell's, and is positive where its positive end is on top.", "in_order": [{"state": "the surface before the step", "is": "a minimum", "energy_eV": 0.0, "lengths_Å": {"H76–H73": 4.85, "P74–H76": 1.42, "As4–H73": 1.51}, "stiff_vibrations_per_cm": [2180, 2358, 2369], "bonded_neighbours_Å": {"As4": "H73 1.51, In7 2.63, In16 2.66, In8 2.76", "H73": "As4 1.51", "P74": "H75 1.42, H76 1.42, In8 2.54", "H76": "P74 1.42"}, "bader_charges_e": {"As4": -0.35, "H73": -0.22, "P74": 0.73, "H76": -0.51}, "gap_eV": {"r²SCAN+rVV10": 1.81, "HSE06-D3(BJ)": 2.16}, "band_edges_from_the_vacuum_eV": {"r²SCAN+rVV10": {"highest_filled": -5.35, "lowest_empty": -3.54}, "HSE06-D3(BJ)": {"highest_filled": -5.52, "lowest_empty": -3.36}}, "dipole_e_Å": 0.11}, {"state": "the path's start", "is": "a minimum", "energy_eV": 0.0, "lengths_Å": {"H76–H73": 3.78, "P74–H76": 1.42, "As4–H73": 1.51}}, {"state": "the saddle", "is": "a saddle", "energy_eV": 1.95, "lengths_Å": {"H76–H73": 0.94, "P74–H76": 1.69, "As4–H73": 1.92}, "angles_deg": {"P74–H76–H73": 128, "As4–H73–H76": 151}, "imaginary_wavenumber_per_cm": 489, "stiff_vibrations_per_cm": [1602, 2347], "bonded_neighbours_Å": {"As4": "H73 1.92, In7 2.60, In16 2.64, In8 2.67", "H73": "H76 0.94, As4 1.92", "P74": "H75 1.42, H76 1.69, In8 2.68", "H76": "H73 0.94, P74 1.69"}, "bader_charges_e": {"As4": -0.69, "H73": 0.07, "P74": 0.4, "H76": -0.15}, "gap_eV": {"r²SCAN+rVV10": 1.44, "HSE06-D3(BJ)": 1.79}, "dipole_e_Å": 0.1}, {"state": "the path's end", "is": "a minimum", "energy_eV": 0.95, "lengths_Å": {"H76–H73": 0.74, "P74–H76": 3.05, "As4–H73": 3.32}, "stiff_vibrations_per_cm": [2330, 4374], "bonded_neighbours_Å": {"As4": "In7 2.59, In16 2.62, In8 2.67", "H73": "H76 0.74", "P74": "H75 1.43, As10 2.37, In8 2.76", "H76": "H73 0.74"}, "bader_charges_e": {"As4": -0.69, "H73": 0.0, "P74": 0.23, "H76": 0.0}, "gap_eV": {"r²SCAN+rVV10": 1.37, "HSE06-D3(BJ)": 1.74}, "dipole_e_Å": 0.04, "other_bonds_since_the_reactants": "As10–P74 formed"}, {"state": "the surface after the step", "is": "a minimum", "stiff_vibrations_per_cm": [2322], "bonded_neighbours_Å": {"As4": "In7 2.59, In16 2.62, In8 2.67", "P74": "H75 1.43, As10 2.37, In8 2.76"}, "bader_charges_e": {"As4": -0.69, "P74": 0.22}, "gap_eV": {"r²SCAN+rVV10": 1.36, "HSE06-D3(BJ)": 1.73}, "band_edges_from_the_vacuum_eV": {"r²SCAN+rVV10": {"highest_filled": -5.31, "lowest_empty": -3.96}, "HSE06-D3(BJ)": {"highest_filled": -5.48, "lowest_empty": -3.76}}, "dipole_e_Å": 0.03, "other_bonds_since_the_reactants": "As10–P74 formed"}, {"state": "the leaving gas", "is": "a molecule of H₂", "lengths_Å": {"H76–H73": 0.74}, "stiff_vibrations_per_cm": [4430], "bonded_neighbours_Å": {"H73": "H76 0.74", "H76": "H73 0.74"}, "bader_charges_e": {"H73": 0.0, "H76": 0.0}, "homo_lumo_gap_eV": {"r²SCAN+rVV10": 10.91, "HSE06-D3(BJ)": 11.48}}]}, "structures": {"about": "Positions in Å of the reacting groups and the atoms that hold them, with the vacuum along +z. The slab is periodic in its plane, so two bonded atoms may be printed a cell apart. The minima and saddles are r²SCAN+rVV10's.", "the path's start": "As4 2.22 4.62 15.85; In7 -0.19 5.63 15.53; In8 4.59 6.02 16.15; As10 2.14 10.35 16.28; In16 2.16 2.91 13.82; H73 2.01 3.66 17.00; P74 4.44 7.39 18.27; H75 3.17 7.93 17.93; H76 3.87 6.29 18.97", "the saddle": "As4 2.17 4.39 16.08; In7 -0.09 5.56 15.52; In8 4.18 6.14 15.83; As10 2.30 10.22 16.23; In16 2.13 2.82 13.96; H73 2.33 5.35 17.73; P74 2.84 7.67 17.58; H75 1.69 7.39 16.78; H76 2.52 6.14 18.21", "the path's end": "As4 2.12 4.36 16.31; In7 -0.07 5.54 15.60; In8 3.95 6.27 15.95; As10 2.38 10.22 15.95; In16 2.16 3.02 14.07; H73 3.07 5.55 19.26; P74 2.98 8.42 17.39; H75 1.67 7.86 17.37; H76 3.19 6.24 19.51"}, "run_times": ["relaxations with the learned potential PET-MAD and D3(BJ) (76 atoms): 26 s on 8 vCPUs (AMD EPYC).", "search for the step's paths with the learned potential PET-MAD and D3(BJ) (76 atoms): 2,359 s on 16 vCPUs (AMD EPYC).", "r²SCAN+rVV10 relaxation in our DFT code, with the learned potential PET-MAD choosing the steps, 4 runs (74 to 76 atoms): 53 to 153 s each on 16 vCPUs (AMD EPYC, Intel Xeon).", "r²SCAN+rVV10 single point in our DFT code, with a search for lower electronic states, 9 runs (74 to 76 atoms): 119 to 393 s each on 16 vCPUs (AMD EPYC).", "r²SCAN+rVV10 search for saddles and their ends in our DFT code, with the learned potential PET-MAD choosing the steps (76 atoms): 1,152 s on 16 vCPUs (AMD EPYC).", "search for the lowest product with the learned potential PET-MAD and D3(BJ) (76 atoms): 86 s on 16 vCPUs (AMD EPYC).", "r²SCAN+rVV10 relaxation of a molecule in our DFT code, with the learned potential PET-MAD choosing the steps (2 atoms): 22 s on 8 vCPUs (AMD EPYC 9755).", "r²SCAN+rVV10 single point of a molecule in our DFT code, with a search for lower electronic states (2 atoms): 25 s on 8 vCPUs (AMD EPYC 9755).", "rev-vdW-DF2 single point in our DFT code, with a search for lower electronic states, 2 runs (74 to 76 atoms): 72 to 157 s each on 16 vCPUs (AMD EPYC, Intel Xeon).", "RPBE single point in our DFT code, with a search for lower electronic states, 2 runs (74 to 76 atoms): 83 to 114 s each on 16 vCPUs (AMD EPYC, Intel Xeon).", "HSE06-D3(BJ) single point in our DFT code, with a search for lower electronic states, 2 runs (74 to 76 atoms): 24 to 30 s each on one H100.", "ωB97M-V single point in our DFT code, with a search for lower electronic states, 2 runs (74 to 76 atoms): 70 to 76 s each on one H100.", "rev-vdW-DF2 single point of a molecule in our DFT code, with a search for lower electronic states (2 atoms): 10 s on 8 vCPUs (AMD EPYC).", "RPBE single point of a molecule in our DFT code, with a search for lower electronic states (2 atoms): 5 s on 8 vCPUs (AMD EPYC).", "HSE06-D3(BJ) single point of a molecule in our DFT code, with a search for lower electronic states (2 atoms): 9 s on 8 vCPUs (AMD EPYC).", "ωB97M-V single point of a molecule in our DFT code, with a search for lower electronic states (2 atoms): 26 s on 8 vCPUs (AMD EPYC).", "rev-vdW-DF2 single points on 3 structures in our DFT code, with a search for lower electronic states (76 atoms): 404 s on 16 vCPUs (AMD EPYC).", "RPBE single points on 3 structures in our DFT code, with a search for lower electronic states (76 atoms): 284 s on 16 vCPUs (Intel Xeon).", "HSE06-D3(BJ) single points on 3 structures in our DFT code, with a search for lower electronic states (76 atoms): 71 s on one H100.", "ωB97M-V single points on 3 structures in our DFT code, with a search for lower electronic states (76 atoms): 227 s on one H100.", "r²SCAN+rVV10 force constants by finite differences in our DFT code, 4 runs (74 to 76 atoms): 698 to 1,037 s each on 16 vCPUs (AMD EPYC, Intel Xeon 6975P-C).", "r²SCAN+rVV10 force constants by finite differences in our DFT code (2 atoms): 20 s on 8 vCPUs (AMD EPYC)."]}